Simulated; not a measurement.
{"formula": "ScPO4", "space_group": "I4_1/amd", "property": "band gap's change with temperature", "method": {"name": "the non-adiabatic theory of Allen, Heine and Cardona, with r²SCAN's electrons and harmonic phonons from displaced atoms in a supercell, and a learned potential's thermal expansion", "program": "VASP 6.6.1, with our DFT code for the Born charges, the electronic permittivity and the expansion's effect on the gap; UPET 0.3.1 for the learned potentials; phonopy 4.13.0 to test the phonons; and our own scripts for the force constants, the longest polar waves, Fröhlich's estimate and the expansion", "known_error": "In our tests on tetrahedral group IV, III–V and II–VI semiconductors, 12 slopes near 300 K were typically 12% off measurement, mostly too gentle, and 15 zero-point shifts 40% off (most against the values in Miglio et al., arXiv:2011.12765), mostly too large in size, but other crystals may err far more: in LiH the method missed nearly all of the gap's measured fall from 0 to 300 K."}, "notes": ["Each shift, and each change of the cell, is from the static crystal, whose atoms are at rest. A band edge's shift is positive upward in energy. The edges' wave vectors are the ground state's, and a real or warm crystal may order its valleys otherwise. Excitons, spin–orbit coupling and the phonons' anharmonicity are left out.", "The thermal expansion is by the quasi-harmonic approximation to first order, in the learned potential PET-OMAD, on a structure that the potential relaxed and DFT didn't. Its strains are put on the cell that is given, and DFT gives their effect on the gap.", "Such potentials' expansions are typically 10 to 20% off measurement, and sometimes far more, and they often err on which axis expands more.", "The phonons were calculated in one supercell, of 48 atoms and with one wave vector for its electrons, and interpolated to a mesh of 14×14×14, with a correction for longer polar waves.", "A broadening of the levels by 20 meV leaves the polar phonons' part of the slope unsure by about 20%, and usually too steep.", "Fröhlich's binding, αħω, is what the field of the polar phonons alone would give a carrier at its band edge, and is only for comparison. Its mass is the square of the mean of √m over directions and over the edge's bands, a polar phonon's energy from the edge.", "A band edge's k is in the reciprocal vectors of the cell that is given.", "The gap at 300 K is the ground state's gap plus the shift, so it has that gap's error.", "The remaining notes are on the crystal's structure and ground state.", "The gap in r²SCAN is typically 20 to 30% too narrow, by our tests."], "caution": "Some of these results are doubtful; see the notes after them.", "structure": {"origin_choice": 2, "cell": {"a": 6.591, "c": 5.793}, "sites": [["Sc", "4a", 0, 0.75, 0.125], ["P", "4b", 0, 0.25, 0.375], ["O", "16h", 0, 0.0698, 0.2065]], "relaxed_in": "r²SCAN", "starting_structure": "a measured one from the Crystallography Open Database"}, "values": {"slope_at_300_K_meV_per_K": -0.68, "zero_point_shift_meV": -765, "shift_at_300_K_meV": -861, "change_from_0_to_300_K_meV": -96, "band_gap_at_300_K_in_r²SCAN_eV": 4.33, "by_vibrations_at_a_fixed_lattice": {"slope_at_300_K_meV_per_K": -0.58, "zero_point_shift_meV": -716, "shift_at_300_K_meV": -796}, "by_thermal_expansion": {"slope_at_300_K_meV_per_K": -0.11, "zero_point_shift_meV": -48, "shift_at_300_K_meV": -65}, "valence_edge_at_a_fixed_lattice": {"at": "Γ", "slope_at_300_K_meV_per_K": 0.3, "zero_point_shift_meV": 333, "shift_at_300_K_meV": 373}, "conduction_edge_at_a_fixed_lattice": {"at": "a point near k = (0.57, 0.43, 0.43)", "slope_at_300_K_meV_per_K": -0.28, "zero_point_shift_meV": -383, "shift_at_300_K_meV": -422}, "frohlich_coupling": {"hole": 4.3, "electron": 6.2}, "frohlich_binding_meV": {"hole": 358, "electron": 516}, "frohlich_mass_m_e": {"hole": 3.1, "electron": 6.4}, "mean_electronic_permittivity": 3.5, "mean_static_permittivity": 10.7, "mean_polar_phonon_meV": 82, "mean_phonon_meV": 63, "rms_displacement_along_one_axis_pm": {"O": {"0 K": 5.4, "300 K": 7.5}, "P": {"0 K": 3.7, "300 K": 5.5}, "Sc": {"0 K": 3.9, "300 K": 6.0}}, "volume_change_in_a_learned_potential_percent": {"0 K": 0.77, "300 K": 1.04}, "axes_change_at_300_K_in_a_learned_potential_percent": {"a": 0.27, "c": 0.49}}, "measured": ["Measured: optical gap 7.0 eV (single crystal, excitonic).", "Measured: optical gap 7.5 eV (powder, exciton peak in VUV luminescence excitation spectrum)."], "ground_state": {"method": "r²SCAN", "program": "our DFT code", "energy_above_hull_meV_per_atom": 0, "band_gap_eV": 5.19, "magnetic_order": "none"}, "notes_on_the_results": {"notes": ["A second learned potential, PET-MAD, gives its own expansion, likewise of a structure that it relaxed, which moves the gap by −47 meV at 0 K and −64 meV at 300 K, with a slope of −0.107 meV/K.", "Halving that mesh moves the shifts at 0 and 300 K by 2 and 0 meV, and the slope by 0.01 meV/K.", "Another valley lies close to the conduction edge, and may shift differently.", "An electron couples so strongly that it may well trap itself, which this theory leaves out.", "In VASP's runs for the vibrations, the gap between the wave vectors of the ground state's edges is 5.22 eV before any shift."]}, "run_times": {"this_property": ["Our DFT code, r²SCAN single point, 8 runs (12 atoms): from 7 s (72 k-points) to 10 s (7×7×7 k-mesh) on 4 vCPUs (AMD EPYC), summing to 71 s.", "Our DFT code, r²SCAN DFPT permittivity and Born charges with their ground state (12 atoms, 72 k-points, further k-points of its own for the field's response): 6 s on 4 vCPUs (AMD EPYC).", "The learned potential PET-OMAD, relaxation, and quasi-harmonic phonons in supercells (12-atom unit cell): 87 s on 4 vCPUs (AMD EPYC).", "Our DFT code, r²SCAN single point with band energies, 8 runs (12 atoms): from 5 s (72 k-points, bands at 8 k-points) to 9 s (4×4×4 k-mesh, bands at 39 k-points) on 4 vCPUs (AMD EPYC), summing to 63 s.", "The learned potential PET-MAD, relaxation, and quasi-harmonic phonons in supercells (12-atom unit cell): 2.4 min on 4 vCPUs (AMD EPYC)."]}}